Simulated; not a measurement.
{"formula": "Hf2ZnC", "space_group": "R3m", "property": "optical response and colour of a metal", "method": {"name": "r²SCAN", "program": "dft", "known_error": "In our tests on 21 metals, its reflectance near 633 nm missed the measured one by 4 percentage points in the median, but by 19 to 28 in copper, TiN and AuAl₂, and in an earlier test by 38 in VN."}, "notes": ["The spectrum is that of independent particles, without local fields or spin–orbit coupling. The free electrons' damping isn't calculated, but taken as 0.1 eV. The transitions between bands are smeared by 0.1 eV, and their lifetimes, which would smooth peaks and dips, are left out.", "A reflectance is a flat surface's at normal incidence, and the colour is that of its mirror reflection in daylight. They and ε are means over polarisations. The film is free-standing and has that mean ε, and the sunlight is AM1.5G. The sphere is far smaller than the wavelength, and a value for a range is a mean over photon energy. The dip is the lowest clear local minimum from 390 to 750 nm, and its place is only rough.", "The lowest plasmon is taken as the first energy at which ε₁ rises through zero with an ε₂ under 2, or under 5 if that zero is sharp. The strongest peak of energy loss can lie far higher. Over 8 eV ε₁ often grazes zero, so the plasmon can be many eV wide, and another zero could have counted. Its energy hasn't been tested against measurement."], "values": {"unscreened_plasma_energy_of_free_electrons_eV": 3.98, "least_unscreened_plasma_energy_over_polarisations_eV": 2.54, "polarisation_of_plasmon_and_onset": "across c", "lowest_plasmon_eV": 17.06, "interband_onset_eV": null, "reflectance_percent": {"450 nm": 34, "550 nm": 40, "633 nm": 54, "650 nm": 53}, "permittivity_at_633_nm": {"ε1": -4.1, "ε2": 14}, "dip_in_reflectance": {"wavelength_nm": 420, "reflectance_percent": 33}, "interband_ε2": {"0.5 eV": 58, "0.75 eV": 32, "1 eV": 24, "1.25 eV": 34, "1.5 eV": 20, "2 eV": 12, "3 eV": 8.3, "5 eV": 7.2}, "plasmonic_quality_−ε1/ε2_at_633_nm": 0.3, "colour_CIELAB": {"L*": 72, "a*": 8, "b*": 11, "C*": 13}, "sunlight_absorbed_by_an_opaque_piece_percent": 46, "daylight_through_a_10_nm_film_percent": 42, "width_of_hyperbolic_range_eV": 0.0, "absorption_of_a_small_sphere_in_water_um2_per_um3": {"400 to 700 nm": 21, "700 to 1350 nm": 6.5}, "mean_interband_ε2_from_800_to_2500_nm": 32}, "structure": {"cell": {"a": 3.251, "c": 21.447}, "sites": [["Hf", "3a", 0, 0, 0], ["Hf", "3a", 0, 0, 0.2162], ["Zn", "3a", 0, 0, 0.442], ["C", "3a", 0, 0, 0.6099]], "relaxed_in": "r²SCAN", "starting_structure": "a guess, made by putting other elements into a known structure and scaling its cell"}, "ground_state": {"method": "r²SCAN", "program": "dft", "energy_above_hull_meV_per_atom": 131, "magnetic_order": "none"}, "notes_on_the_results": {"notes": ["The free electrons' plasma energy is 3.98 eV (4.5 across c and 2.5 along c). The plasmon is given for light polarised across c, where the crystal conducts best. That polarisation's ε₁ first rises through zero at 2.20 eV, but with an ε₂ of 8.0 that is too damped to count as a plasmon. The lowest zero that is sharp, or has little loss, is the plasmon at 17.06 eV.", "Up to 8 eV, the mean ε₂ of the transitions between bands has local peaks of 59 at 0.4 eV, 34 at 1.2 eV, 12 at 3.7 eV and 9.0 at 6.1 eV. For light polarised across c, the ε₂ of the transitions between bands is already over 1 at 0.3 eV, the lowest energy that is looked at, so no onset is given. A clear window, in which it stays under 1 just above the plasmon, is looked for only where the plasmon lies under 5 eV.", "At 633 nm, depending on the polarisation, it reflects 52% across c and 59% along c, a contrast of 7 points.", "Between 0.5 and 5 eV, a small sphere of it in water absorbs with its most prominent peak at 2.16 eV, where its cross-section for each volume is 25 μm² per μm³ and ε is −1.0 + 8.1i for the polarisation that absorbs most. By 5 eV that cross-section has risen further, to 54. The sphere's plasmon needs ε₁ near −3.5 and a small ε₂.", "From 6.03 eV to 7.32 eV, ε₁ is negative for one polarisation and positive for another, and that is the widest of several such stretches. But to count as hyperbolic it has to be larger in size than ε₂ in both, and no such range is 0.05 eV wide. Within that stretch it comes nearest at 6.66 eV, where ε is −1.1 + 6.1i across c and 1.5 + 7.6i along c.", "The remaining notes are on the crystal's structure and ground state.", "Another structure of this formula, one from Alexandria in space group Cmcm, lies 115 meV per atom below the crystal."]}, "run_times": {"this_property": ["r²SCAN single point with independent-particle optics (4 atoms, 968 k-points, 66 bands, k·p interpolation between the k-points): 85 s on 4 vCPUs (Intel Xeon)."]}}